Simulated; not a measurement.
{"subject": "A step of wet etching: the Ti–N bond of Ti(OH)₃–NHTi(OH)₃, attacked in water by H₃PO₄, with 3 further water molecules", "context": "The cluster is a free molecule that stands for one site of the oxidised surface of a nitride of Ti, with no lattice to hold it. A metal starts with at most four neighbours here, fewer than it has in many solids, and so may react far more easily than its film. Its levels include its uptake of water, which is taken to be fast, so they aren't like for like with a nonmetal's. It can take up only the case's own few waters, which it shares with any second metal, so it may still have too few. The etchant is met in hot phosphoric acid. Clusters and etchants are crossed systematically, so this needn't be a workable etch, and one step's rate isn't a film's etch rate.", "cluster_smiles": "[OH][Ti]([OH])([OH])[NH:2][Ti:1]([OH])([OH])[OH]", "etchant_smiles": "[OH:3]P(O)(O)=O", "numbered_atoms": "1 is the centre, 2 leaves it, and 3 or an atom like it attacks. Protons on N, O, S and halogens are free to move, so the names are of the starting forms.", "total_charge": 0, "method": {"search": "A learned potential (OrbMol-v2), with a correction for the solvent that we fitted to DFT, searched at random for the complexes, intermediates and saddles, with protons passing directly or by way of the other molecules. It kept only paths on which the named etchant breaks the named bond, though a water may bind the centre too, and which leave the cluster's other bonds whole. So an attack by another of the molecules, on another bond or on a capping group may be faster. It also left out structures with a further bridge to a metal, which can be much lower. Most of that search ran on a quicker network that we taught to copy the potential, which then refined the lowest. A second search tried more of the waters on each metal, and other ways of sharing them and their protons, at the minima and saddles of the likelier paths, and a third did so again at those that then seemed to decide the barrier. DFT converged those that seemed clearly lower, and ωB97M-V chose among them. B3LYP-D4 binds each of a metal's ligands about 10 kJ/mol more weakly than ωB97M-V. That, and its liking for H₃O⁺, were then allowed for in choosing those forms, the paths and the side wells. All structures are closed shells, so no path by way of radicals, or of the solid's own electrons and holes, was searched.", "structures_and_vibrations": "B3LYP-D4 in PySCF, in a C-PCM continuum of water with SMD's radii (but at least 2 Å for metals), then converged the lowest candidates, followed each saddle downhill to both its ends by relaxations in short steps, and gave the vibrations, by differences of its forces. Its basis is def2-SVP on H to F, and def2-TZVP on heavier atoms without the main groups' f functions, with diffuse functions on N, chalcogens and halogens. Every structure, vibration and energy here is from DFT or beyond. ", "energies": "Final energies are single points by PySCF, in the def2-TZVPD basis with density fitting, in SMD's continuum of water at 25 °C, with SMD18's radii for Br and I and at least 2 Å for each metal. Elements past Kr have def2's scalar-relativistic core potentials, and there is no other relativity, no spin–orbit coupling and no counterpoise correction. The second continuum is C-PCM, with 1.2 times the van der Waals radii (1.32 Å for H, and at least 2.4 Å for metals) and no surface tensions. The values in a vacuum are on the same structures. There most ions with two or more negative charges don't bind their last electrons, which only the basis holds in. CCSD(T) is a composite estimate of its basis limit in a vacuum, with ωB97M-V's solvation energy added: Hartree–Fock in quadruple zeta, MP2's correlation extrapolated from triple and quadruple zeta (both by PySCF), and Psi4's DLPNO-CCSD(T) less its local MP2 in triple zeta, with its normal cut-offs, but for a tight one on pairs and looser ones on triples. The bases are jun-cc-pV(n+d)Z for H, B to F and Al to Cl, cc-pwCVnZ for the d block, and aug-cc-pwCVnZ less its highest diffuse shell for the heavier p block, with core potentials from Cu on. The d block's outer cores and the heavier p block's d shells are correlated, and other cores are frozen. On 14 small reactions of ours, the local approximation was 0.014 eV (0.6% of their mean size) from canonical CCSD(T) on average, and at most 0.04 eV (3%), and bound every complex a little too weakly.", "charges_and_bond_orders": "Charges, Wiberg's bond orders (both in intrinsic atomic orbitals) and frontier levels are ωB97M-V's in SMD. Atoms are numbered by their lines in that point's own structure, and angles are in degrees.", "free_energies": "A free energy adds to each method's energy the zero-point and thermal terms of a rigid rotor and harmonic oscillator, with Grimme's free-rotor entropy for soft modes, at 1 mol/L. Each state is the lowest arrangement that was found for it, with no symmetry number or entropy of conformers, so values are for one bond. Changes of conformer and of hydrogen bonds, the moves of protons away from an intermediate's centre or within the reactants' and products' complexes, and a metal's uptake of water are all taken to be fast.", "barriers_and_rates": "The barrier is the largest rise in free energy along the path, from the separate reactants, their complex, or any intermediate that is reached before that rise's top. B3LYP-D4, with estimated thermal terms, judges which minima off the path are so reached. But where such a minimum seemed deep enough to raise the barrier, and its way in lay within about 30 kJ/mol of that top, ωB97M-V at 25 °C settles it for all methods. Every method's barrier is along the path that is lowest by ωB97M-V, which needn't be its own lowest. Rates are Eyring's, with no tunnelling or recrossing. The continuum is that of pure water at 25 °C at every temperature, which is a rough stand-in for a hot or concentrated bath, and its own entropy is counted in the energy. Bringing molecules together costs a gas's entropy here, so a barrier from the separate reactants probably grows too fast with temperature, by roughly 15 kJ/mol in 100 K, and these rates give no reliable activation energy."}, "known_errors": "These calculations missed their check against measurements, in every method. On 31 measured rates of molecules in water, ωB97M-V's barriers are 13 kJ/mol (17%) off on average, which is over a hundredfold in rate. It orders 49 of 53 clearly different pairs of molecules' rates rightly, but its differences are about as far off as the measured ones are large. Against 19 etch rates of Si, Ge and their compounds, each taken as one site's barrier, it's 27 kJ/mol (30%) off, and orders only 16 of 21 clear pairs rightly, so it doesn't predict selectivities. Its 22 activation energies are 30 kJ/mol (51%) too low on average. No molecule tested an oxidation, fluoride's attack on Si, or any bond of Si or Ge but Si–O, and nothing tested HfO₂, ZrO₂, a low-k film or any III–V compound but AlN. For metals, ωB97M-V's barriers are 15 kJ/mol (29%) too low on average for eight exchanges on dissolved Al and Ga. Against nine etch rates of metals' oxides they are 44 (54%) too low, and order only 8 of 14 clear pairs rightly. In our own tests, three new searches in place of the one, with an earlier and less thorough way of following them up, moved 102 barriers by 4 kJ/mol (6%) on average, 13 of them by over 10, and by at most 26. Converging and vibrating the structures again in a triple-zeta basis on every atom moved 21 smaller cases' barriers by 1.2 kJ/mol (1.4%) on average, and by at most 4. The forces leave out the grid's response. Adding it, on a finer grid, moved 34 structures' free energies by 0.3 kJ/mol on average (0.4% of a typical barrier), and by at most 3.", "separate_reactants": {"about": "The zero of every level is the cluster alone at 1 mol/L, and the etchant together with its waters at 1 mol/L, each in the continuum. The cluster's form has NH₂(Ti)(Ti) and O(Ti) in place of the named form's NH(Ti)(Ti) and OH(Ti), since none was found that is clearly lower by ωB97M-V. Its metal has taken up no more water there, so the other levels include any that it then binds.", "cluster": {"centre": "Ti6", "centre's_charge": 1.41, "centre's_neighbours": [{"atoms": "Ti6–N5", "group": "NH₂(Ti), which leaves", "length_ang": 2.113, "bond_order": 0.47, "charge": -0.95, "hydrogen_bonds_accepted": 0}, {"atoms": "Ti6–O7", "group": "OH", "length_ang": 1.856, "bond_order": 0.87, "charge": -0.85, "hydrogen_bonds_accepted": 0, "angle_from_the_leaving_atom": 108}, {"atoms": "Ti6–O8", "group": "O", "length_ang": 1.656, "bond_order": 1.83, "charge": -0.77, "hydrogen_bonds_accepted": 0, "angle_from_the_leaving_atom": 107}, {"atoms": "Ti6–O9", "group": "OH", "length_ang": 1.886, "bond_order": 0.77, "charge": -0.84, "hydrogen_bonds_accepted": 1, "angle_from_the_leaving_atom": 105}], "highest_filled_eV": -11.114, "lowest_empty_eV": 0.473}, "etchant_with_its_waters": {"molecules": "H₃PO₄ + 3 H₂O", "highest_filled_eV": -11.023, "imaginary_modes_counted_as_real_per_cm": ["14i"]}}, "mechanism": "binding first: the metal takes a new group, beside its waters or in place of one, and the bond breaks afterwards", "lowest_path_found": [{"point": "the reactants' complex", "molecules": "Ti₂H₁₂NO₈⁺ + H₂PO₄⁻ + H₂O", "free_energy_at_25_C_kJ_per_mol": {"ωB97M-V": -47.2, "PBE0-D3(BJ)": -44.9, "r²SCAN-D4": -50.0, "LC-ωPBE-D3(BJ)": -54.2, "ωB97M-V in C-PCM": -44.7}, "energy_without_thermal_terms_by_ωB97M-V_kJ_per_mol": -145.9, "centre": "Ti6", "centre's_charge": 1.43, "centre's_neighbours": [{"atoms": "Ti6–N5", "group": "NH₂(Ti), which leaves", "length_ang": 2.111, "bond_order": 0.51, "charge": -0.95, "hydrogen_bonds_accepted": 0}, {"atoms": "Ti6–O4", "group": "OH₂", "length_ang": 2.093, "bond_order": 0.37, "charge": -0.72, "hydrogen_bonds_accepted": 0, "angle_from_the_leaving_atom": 147}, {"atoms": "Ti6–O7", "group": "O", "length_ang": 1.639, "bond_order": 1.96, "charge": -0.67, "hydrogen_bonds_accepted": 0, "angle_from_the_leaving_atom": 107}, {"atoms": "Ti6–O8", "group": "OH₂", "length_ang": 2.119, "bond_order": 0.34, "charge": -0.73, "hydrogen_bonds_accepted": 0, "angle_from_the_leaving_atom": 79}, {"atoms": "Ti6–O9", "group": "OH", "length_ang": 1.921, "bond_order": 0.68, "charge": -0.8, "hydrogen_bonds_accepted": 2, "angle_from_the_leaving_atom": 89}]}, {"point": "saddle 1", "what": "Between the two ends of its descents, Ti6–O12 forms.", "unstable_mode_per_cm": "64i", "that_mode_mostly_changes": ["Ti6–O12"], "free_energy_at_25_C_kJ_per_mol": {"ωB97M-V": -35.4, "PBE0-D3(BJ)": -19.4, "r²SCAN-D4": -31.2, "LC-ωPBE-D3(BJ)": -36.0, "ωB97M-V in C-PCM": -47.6}, "energy_without_thermal_terms_by_ωB97M-V_kJ_per_mol": -129.7, "centre": "Ti6", "centre's_charge": 1.4, "centre's_neighbours": [{"atoms": "Ti6–N5", "group": "NH₂(Ti), which leaves", "length_ang": 2.103, "bond_order": 0.52, "charge": -0.95, "hydrogen_bonds_accepted": 0}, {"atoms": "Ti6–O7", "group": "O", "length_ang": 1.639, "bond_order": 1.97, "charge": -0.66, "hydrogen_bonds_accepted": 0, "angle_from_the_leaving_atom": 108}, {"atoms": "Ti6–O8", "group": "OH", "length_ang": 1.931, "bond_order": 0.67, "charge": -0.83, "hydrogen_bonds_accepted": 2, "angle_from_the_leaving_atom": 94}, {"atoms": "Ti6–O9", "group": "OH₂", "length_ang": 2.144, "bond_order": 0.32, "charge": -0.71, "hydrogen_bonds_accepted": 0, "angle_from_the_leaving_atom": 146}, {"atoms": "Ti6–O12", "group": "O(P)", "length_ang": 2.793, "bond_order": 0.07, "charge": -1.03, "hydrogen_bonds_accepted": 2, "angle_from_the_leaving_atom": 85}, {"atoms": "Ti6–O16", "group": "OH₂", "length_ang": 2.139, "bond_order": 0.33, "charge": -0.73, "hydrogen_bonds_accepted": 0, "angle_from_the_leaving_atom": 85}]}, {"point": "intermediate 1", "what": "an intermediate with the bond whole, and a new group other than water on the metal", "molecules": "Ti₂H₁₄PNO₁₂ + H₂O", "free_energy_at_25_C_kJ_per_mol": {"ωB97M-V": -82.3, "PBE0-D3(BJ)": -66.2, "r²SCAN-D4": -82.0, "LC-ωPBE-D3(BJ)": -78.9, "ωB97M-V in C-PCM": -103.1}, "energy_without_thermal_terms_by_ωB97M-V_kJ_per_mol": -172.0, "centre": "Ti6", "centre's_charge": 1.48, "centre's_neighbours": [{"atoms": "Ti6–N5", "group": "NH₂(Ti), which leaves", "length_ang": 2.072, "bond_order": 0.61, "charge": -0.92, "hydrogen_bonds_accepted": 0}, {"atoms": "Ti6–O7", "group": "OH", "length_ang": 1.819, "bond_order": 1.04, "charge": -0.74, "hydrogen_bonds_accepted": 0, "angle_from_the_leaving_atom": 104}, {"atoms": "Ti6–O8", "group": "OH₂", "length_ang": 2.181, "bond_order": 0.29, "charge": -0.72, "hydrogen_bonds_accepted": 0, "angle_from_the_leaving_atom": 86}, {"atoms": "Ti6–O9", "group": "OH", "length_ang": 1.804, "bond_order": 1.1, "charge": -0.73, "hydrogen_bonds_accepted": 0, "angle_from_the_leaving_atom": 89}, {"atoms": "Ti6–O12", "group": "O(P)", "length_ang": 1.992, "bond_order": 0.48, "charge": -0.96, "hydrogen_bonds_accepted": 0, "angle_from_the_leaving_atom": 86}, {"atoms": "Ti6–O15", "group": "OH₂", "length_ang": 2.184, "bond_order": 0.3, "charge": -0.71, "hydrogen_bonds_accepted": 0, "angle_from_the_leaving_atom": 164}]}, {"point": "held point 1", "what": "No clearly lower saddle was found for this part, in which Ti6–N5 breaks, while H29 moves from O15 to N5. So B3LYP-D4 held that bond at a series of lengths, and relaxed each structure from its neighbour, starting from an arrangement that the learned potential had searched for. This is that scan's highest point.", "scan's_lengths_ang": [2.22, 2.36, 2.51, 2.68, 2.83, 2.92, 2.98, 3.04], "scan's_B3LYP-D4_energies_above_a_minimum_with_the_bond_whole_kJ_per_mol": [17.7, 17.6, 23.8, 27.8, 33.0, 36.4, 34.7, -20.7], "free_energy_at_25_C_kJ_per_mol": {"ωB97M-V": -34.3, "PBE0-D3(BJ)": -21.9, "r²SCAN-D4": -34.0, "LC-ωPBE-D3(BJ)": -33.7, "ωB97M-V in C-PCM": -46.5}, "energy_without_thermal_terms_by_ωB97M-V_kJ_per_mol": -122.7, "centre": "Ti6", "centre's_charge": 1.4, "centre's_neighbours": [{"atoms": "Ti6–N5", "group": "NH₂(Ti), which leaves", "length_ang": 2.917, "bond_order": 0.11, "charge": -1.0, "hydrogen_bonds_accepted": 0}, {"atoms": "Ti6–O7", "group": "O", "length_ang": 1.653, "bond_order": 1.85, "charge": -0.66, "hydrogen_bonds_accepted": 1, "angle_from_the_leaving_atom": 164}, {"atoms": "Ti6–O8", "group": "OH₂", "length_ang": 2.158, "bond_order": 0.31, "charge": -0.71, "hydrogen_bonds_accepted": 0, "angle_from_the_leaving_atom": 71}, {"atoms": "Ti6–O9", "group": "OH", "length_ang": 1.892, "bond_order": 0.78, "charge": -0.81, "hydrogen_bonds_accepted": 1, "angle_from_the_leaving_atom": 76}, {"atoms": "Ti6–O12", "group": "O(P)", "length_ang": 1.955, "bond_order": 0.56, "charge": -0.94, "hydrogen_bonds_accepted": 0, "angle_from_the_leaving_atom": 91}, {"atoms": "Ti6–O15", "group": "OH₂", "length_ang": 2.157, "bond_order": 0.31, "charge": -0.69, "hydrogen_bonds_accepted": 0, "angle_from_the_leaving_atom": 70}]}, {"point": "the products' complex", "molecules": "TiH₄PO₇⁻ + TiH₁₀NO₅⁺ + H₂O", "free_energy_at_25_C_kJ_per_mol": {"ωB97M-V": -122.0, "PBE0-D3(BJ)": -117.6, "r²SCAN-D4": -129.9, "LC-ωPBE-D3(BJ)": -121.8, "ωB97M-V in C-PCM": -132.3}, "energy_without_thermal_terms_by_ωB97M-V_kJ_per_mol": -204.5, "centre": "Ti6", "centre's_charge": 1.54, "centre's_neighbours": [{"atoms": "Ti6–N5", "group": "NH₃(Ti), which leaves", "length_ang": 6.224, "bond_order": 0, "charge": -0.78, "hydrogen_bonds_accepted": 0}, {"atoms": "Ti6–O8", "group": "OH", "length_ang": 1.806, "bond_order": 1.04, "charge": -0.76, "hydrogen_bonds_accepted": 0}, {"atoms": "Ti6–O9", "group": "OH", "length_ang": 1.823, "bond_order": 0.93, "charge": -0.77, "hydrogen_bonds_accepted": 1}, {"atoms": "Ti6–O10", "group": "O(P)", "length_ang": 1.855, "bond_order": 0.79, "charge": -0.9, "hydrogen_bonds_accepted": 0}, {"atoms": "Ti6–O15", "group": "OH", "length_ang": 1.793, "bond_order": 1.04, "charge": -0.77, "hydrogen_bonds_accepted": 1}]}], "barrier": {"at_25_C_kJ_per_mol": {"ωB97M-V": 48.1, "PBE0-D3(BJ)": 44.3, "r²SCAN-D4": 48.0, "LC-ωPBE-D3(BJ)": 45.2, "ωB97M-V in C-PCM": 56.7}, "range_over_the_methods_kJ_per_mol": 12.4, "that_range_as_percent_of_ωB97M-V's_barrier": 26, "by_ωB97M-V_it_runs": "from intermediate 1 to held point 1", "its_parts_by_ωB97M-V_kJ_per_mol": {"energy_in_a_vacuum": 35.3, "the_continuum": 14.0, "zero_point_energy": 0.0, "thermal_enthalpy": -0.5, "minus_T_times_entropy": -0.8}, "the_same_rise_by_the_structures'_B3LYP-D4_kJ_per_mol": 35.1}, "rates": [{"celsius": 25, "barrier_by_ωB97M-V_kJ_per_mol": 48.1, "log10_of_the_rate_per_second_with_1_mol_per_L_of_etchant": {"ωB97M-V": 4.4, "PBE0-D3(BJ)": 5.0, "r²SCAN-D4": 4.4, "LC-ωPBE-D3(BJ)": 4.9, "ωB97M-V in C-PCM": 2.9}}, {"celsius": 80, "barrier_by_ωB97M-V_kJ_per_mol": 48.2, "log10_of_the_rate_per_second_with_1_mol_per_L_of_etchant": {"ωB97M-V": 5.7, "PBE0-D3(BJ)": 6.3, "r²SCAN-D4": 5.7, "LC-ωPBE-D3(BJ)": 6.2, "ωB97M-V in C-PCM": 4.5}}, {"celsius": 160, "barrier_by_ωB97M-V_kJ_per_mol": 48.6, "log10_of_the_rate_per_second_with_1_mol_per_L_of_etchant": {"ωB97M-V": 7.1, "PBE0-D3(BJ)": 7.6, "r²SCAN-D4": 7.0, "LC-ωPBE-D3(BJ)": 7.4, "ωB97M-V in C-PCM": 6.1}}], "other_minima": [{"point": "intermediate 2", "what": "an intermediate with the bond whole, and a new group other than water on the metal", "molecules": "Ti₂H₁₄PNO₁₂ + H₂O", "free_energy_at_25_C_kJ_per_mol": {"ωB97M-V": -77.4, "PBE0-D3(BJ)": -62.7, "r²SCAN-D4": -79.6, "LC-ωPBE-D3(BJ)": -72.6, "ωB97M-V in C-PCM": -90.6}, "energy_without_thermal_terms_by_ωB97M-V_kJ_per_mol": -161.7, "centre": "Ti6", "centre's_charge": 1.48, "centre's_neighbours": [{"atoms": "Ti6–N5", "group": "NH₂(Ti), which leaves", "length_ang": 2.084, "bond_order": 0.57, "charge": -0.9, "hydrogen_bonds_accepted": 0}, {"atoms": "Ti6–O8", "group": "OH", "length_ang": 1.85, "bond_order": 0.92, "charge": -0.76, "hydrogen_bonds_accepted": 1, "angle_from_the_leaving_atom": 91}, {"atoms": "Ti6–O9", "group": "OH", "length_ang": 1.812, "bond_order": 1.06, "charge": -0.73, "hydrogen_bonds_accepted": 0, "angle_from_the_leaving_atom": 95}, {"atoms": "Ti6–O10", "group": "O(P)", "length_ang": 2.108, "bond_order": 0.4, "charge": -0.98, "hydrogen_bonds_accepted": 1, "angle_from_the_leaving_atom": 96}, {"atoms": "Ti6–O13", "group": "O(P)", "length_ang": 2.027, "bond_order": 0.53, "charge": -0.98, "hydrogen_bonds_accepted": 0, "angle_from_the_leaving_atom": 88}, {"atoms": "Ti6–O16", "group": "OH₂", "length_ang": 2.179, "bond_order": 0.3, "charge": -0.72, "hydrogen_bonds_accepted": 0, "angle_from_the_leaving_atom": 177}]}], "ways_into_side_wells": [{"from": "intermediate 1", "to": "intermediate 2", "point": "saddle 2", "what": "Between the two ends of its descents, Ti6–O10 forms.", "unstable_mode_per_cm": "105i", "that_mode_mostly_changes": ["Ti6–O10"], "free_energy_at_25_C_kJ_per_mol": {"ωB97M-V": -49.9, "PBE0-D3(BJ)": -42.0, "r²SCAN-D4": -59.7, "LC-ωPBE-D3(BJ)": -44.2, "ωB97M-V in C-PCM": -65.2}, "energy_without_thermal_terms_by_ωB97M-V_kJ_per_mol": -131.7, "centre": "Ti6", "centre's_charge": 1.49, "centre's_neighbours": [{"atoms": "Ti6–N5", "group": "NH₂(Ti), which leaves", "length_ang": 2.115, "bond_order": 0.51, "charge": -0.88, "hydrogen_bonds_accepted": 0}, {"atoms": "Ti6–O8", "group": "OH", "length_ang": 1.809, "bond_order": 1.04, "charge": -0.78, "hydrogen_bonds_accepted": 0, "angle_from_the_leaving_atom": 87}, {"atoms": "Ti6–O9", "group": "OH", "length_ang": 1.801, "bond_order": 1.09, "charge": -0.72, "hydrogen_bonds_accepted": 0, "angle_from_the_leaving_atom": 97}, {"atoms": "Ti6–O10", "group": "O(P)", "length_ang": 2.727, "bond_order": 0.1, "charge": -1.05, "hydrogen_bonds_accepted": 1, "angle_from_the_leaving_atom": 92}, {"atoms": "Ti6–O13", "group": "O(P)", "length_ang": 1.915, "bond_order": 0.7, "charge": -0.93, "hydrogen_bonds_accepted": 0, "angle_from_the_leaving_atom": 88}, {"atoms": "Ti6–O17", "group": "OH₂", "length_ang": 2.123, "bond_order": 0.35, "charge": -0.71, "hydrogen_bonds_accepted": 0, "angle_from_the_leaving_atom": 169}]}], "net_reaction": {"about": "That bond's reaction with the neutral reagent, between separate molecules in the continuum with no explicit water, each at 1 mol/L but for water, which is pure. The form of [OH][Ti]([OH])([OH])[NH][Ti]([OH])([OH])[OH] that is used has NH₂(Ti)(Ti) and O(Ti) in place of the named form's NH(Ti)(Ti) and OH(Ti), since none was found that is clearly lower by ωB97M-V. The form of [NH2][Ti]([OH])([OH])[OH] that is used has NH₃(Ti) and O(Ti) in place of the named form's NH₂(Ti) and OH(Ti), since none was found that is clearly lower by ωB97M-V. Against eight measured equilibria, ωB97M-V's net reactions are 28 kJ/mol (109%) too favourable for the four in which HF replaces a borate's OH, and 6 (47%) off on average for the rest.", "smiles": "O=P(O)(O)O + [OH][Ti]([OH])([OH])[NH][Ti]([OH])([OH])[OH] >> O=P(O)(O)[O][Ti]([OH])([OH])[OH] + [NH2][Ti]([OH])([OH])[OH]", "free_energy_at_25_C_kJ_per_mol": {"ωB97M-V": -87.3, "PBE0-D3(BJ)": -86.1, "r²SCAN-D4": -88.6, "LC-ωPBE-D3(BJ)": -88.7, "CCSD(T)": -84.5, "ωB97M-V in C-PCM": -87.7}, "energy_without_thermal_terms_by_ωB97M-V_kJ_per_mol": -85.7}, "other_saddles_or_held_points": {"about": "These are the structures' own B3LYP-D4 energies, with no thermal terms, above the reactants' complex. None is on the paths above.", "list": [{"between": ["the reactants' complex", "an intermediate with the bond whole, and a new group other than water on the metal"], "is_a_saddle": true, "energy_kJ_per_mol": 33.2, "changing_bonds_ang": ["Ti–O 3.23"]}, {"between": ["intermediate 1", "an intermediate with the bond whole, and a new group other than water on the metal"], "is_a_saddle": true, "energy_kJ_per_mol": 33.2, "changing_bonds_ang": ["O–H 1.20", "O–H 1.22"]}, {"between": ["the products' complex", "intermediate 2"], "is_a_saddle": true, "energy_kJ_per_mol": 70.4, "changing_bonds_ang": ["N–Ti 3.48"]}]}, "starts_in_the_search": 10516, "doubts": ["Some of these results are doubtful; see the notes after them."], "series": ["M(OH)₃–NHM(OH)₃, in which what changes is the element M", "Ti(OH)₂–NHTi(OH)₃, with OH or OOH on the centre, in which what changes is the number of OOH groups on the centre", "Ti(OH)₃–NHTi(OH)₃ with each etchant"], "structures_ang": {"the separate cluster": ["O -1.784 1.946 2.010", "Ti -0.697 1.406 0.672", "O -1.638 1.159 -0.832", "O 0.791 2.394 0.496", "N 0.000 -0.473 1.007", "Ti 0.756 -1.476 -0.692", "O 0.204 -3.247 -0.620", "O 2.405 -1.331 -0.642", "O 0.018 -0.562 -2.168", "H -1.512 2.512 2.752", "H -1.165 0.615 -1.519", "H 1.281 2.616 -0.314", "H 0.718 -0.446 1.741", "H 0.811 -3.989 -0.480", "H -0.771 -1.042 1.382", "H 0.583 -0.082 -2.792"], "the reactants' complex": ["O 2.351 -0.134 3.066", "Ti 1.177 -0.166 1.917", "O -0.468 -0.616 2.770", "O -2.558 1.274 -0.892", "N 0.456 1.820 1.725", "Ti -1.091 2.141 0.323", "O -1.493 3.726 0.425", "O -2.142 1.121 1.854", "O 0.183 1.879 -1.091", "O 0.455 -2.360 -1.367", "P -0.664 -1.524 -1.939", "O -0.103 -0.221 -2.653", "O -1.213 -2.380 -3.180", "O -1.775 -1.157 -0.991", "O 2.058 0.376 0.096", "O 2.969 -1.365 -1.692", "O 1.318 -2.075 1.057", "H 0.473 2.641 -1.616", "H -0.487 -0.751 3.730", "H -2.352 0.277 -0.984", "H 0.147 2.128 2.652", "H -3.489 1.360 -0.629", "H -3.020 0.759 1.653", "H -0.009 0.587 -2.057", "H 0.934 -2.207 0.128", "H 2.106 -1.846 -1.701", "H -1.597 0.379 2.283", "H 2.477 -0.286 -0.527", "H 1.478 0.969 -0.453", "H 3.615 -2.003 -1.354", "H -1.973 -1.977 -3.633", "H 1.008 -2.814 1.604", "H 1.229 2.446 1.476"], "saddle 1": ["O -2.450 0.761 0.382", "Ti -1.129 1.034 1.728", "O -1.589 2.447 2.430", "O -0.643 -1.397 1.134", "N 0.401 1.648 0.382", "Ti 2.002 0.508 -0.365", "O 3.374 1.376 -0.136", "O 2.024 -0.687 1.152", "O 2.598 -1.097 -1.657", "O -0.663 0.484 -3.281", "P -1.022 -0.731 -2.471", "O 0.017 -1.136 -1.442", "O -1.261 -1.913 -3.528", "O -2.432 -0.603 -1.771", "O -2.065 -0.257 3.202", "O 1.522 1.408 -2.244", "O 0.617 0.611 2.952", "H -3.133 1.442 0.285", "H -2.430 -0.064 -0.895", "H -1.493 -2.768 -3.126", "H 0.822 2.482 0.804", "H 3.123 -1.802 -1.245", "H -2.090 -1.175 2.879", "H 1.688 -1.464 -1.814", "H -0.108 2.004 -0.434", "H -0.561 -1.370 0.148", "H 0.296 -1.489 1.388", "H 2.891 -0.929 1.511", "H -2.968 -0.034 3.483", "H 2.241 1.432 -2.894", "H 0.692 1.086 -2.726", "H 1.270 0.081 2.404", "H 0.458 0.112 3.768"], "intermediate 1": ["O -1.625 2.047 -0.690", "Ti -0.992 1.600 1.111", "O -1.242 2.971 1.991", "O -2.426 0.325 1.470", "N 1.054 1.709 0.368", "Ti 1.379 0.377 -1.185", "O 3.112 0.662 -1.662", "O 2.149 -0.981 0.337", "O 0.525 1.519 -2.290", "O -1.173 -2.343 -2.115", "P -1.510 -1.259 -1.150", "O -0.296 -0.510 -0.572", "O -2.286 -1.818 0.110", "O -2.435 -0.160 -1.818", "O 1.397 -1.384 -2.476", "O -0.014 0.457 2.720", "O 0.217 -2.109 1.919", "H -2.244 0.764 -1.437", "H -2.873 0.350 2.328", "H -2.444 -1.028 0.764", "H 1.731 1.559 1.121", "H 3.882 0.082 -1.563", "H 1.496 -1.424 0.933", "H -0.340 1.842 -1.925", "H 1.214 2.663 0.031", "H -0.595 -2.306 1.417", "H -2.122 2.870 -0.804", "H 0.533 -1.862 -2.541", "H 1.736 -1.271 -3.378", "H 0.841 0.758 3.063", "H 0.085 -0.510 2.524", "H 2.915 -0.733 0.876", "H 0.351 -2.857 2.522"], "held point 1": ["O -1.287 1.843 -0.632", "Ti -0.651 2.067 1.181", "O -1.010 3.598 1.689", "O -2.345 1.054 2.043", "N 1.257 2.062 0.559", "Ti 1.489 -0.742 -0.211", "O 1.957 -2.161 -0.918", "O 0.684 0.389 -1.863", "O 2.027 -0.712 1.603", "O -1.882 -2.907 -0.710", "P -1.826 -1.472 -0.085", "O -0.382 -1.072 0.249", "O -2.722 -1.398 1.113", "O -2.313 -0.506 -1.248", "O 3.289 0.314 -0.760", "O 0.260 0.923 2.747", "O 0.028 -3.443 -2.358", "H -2.023 0.444 -1.073", "H -2.540 0.109 1.759", "H -3.179 1.543 1.957", "H 1.958 2.261 1.276", "H -0.065 -2.987 -3.210", "H -0.018 1.017 -1.541", "H 2.397 -1.499 2.031", "H 1.416 2.724 -0.206", "H 0.792 -3.001 -1.908", "H -1.704 2.597 -1.076", "H 3.547 0.276 -1.696", "H 3.151 1.256 -0.550", "H 0.948 0.261 2.434", "H -0.346 0.446 3.336", "H 0.250 -0.167 -2.531", "H -1.159 -3.115 -1.403"], "the products' complex": ["O -1.825 -0.383 -1.886", "Ti -0.849 -1.440 -1.065", "O -1.314 -0.811 0.873", "O -1.798 -3.046 -0.953", "N 0.268 -2.219 -2.789", "Ti 0.017 2.528 1.228", "O 0.857 -2.811 0.164", "O 0.156 4.170 1.967", "O -1.659 1.840 1.434", "O 1.244 1.396 2.036", "P 1.615 -0.103 2.382", "O 0.409 -0.846 2.880", "O 2.619 0.016 3.628", "O 2.329 -0.712 1.194", "O 0.317 2.540 -0.540", "O 0.910 -0.168 -0.992", "O -1.638 2.284 -2.247", "H -1.610 0.124 0.988", "H -1.376 2.455 -3.165", "H 1.463 -2.204 0.650", "H 0.738 -1.478 -3.315", "H 0.425 -3.345 0.848", "H 0.208 5.013 1.487", "H -2.674 -3.120 -1.361", "H -0.332 -2.725 -3.445", "H 0.993 -2.873 -2.481", "H 3.475 0.424 3.412", "H -2.360 2.162 2.023", "H -0.430 2.530 -1.227", "H 0.717 0.795 -0.950", "H 1.529 -0.335 -0.227", "H -1.746 1.298 -2.183", "H -0.676 -0.956 1.635"], "intermediate 2": ["O 1.545 1.571 3.354", "Ti 1.179 1.472 1.534", "O 3.108 2.509 1.265", "O 0.042 2.639 1.194", "N -0.201 -0.134 1.632", "Ti -0.837 -1.355 0.067", "O 1.689 1.153 -0.547", "O 0.884 -1.986 -0.177", "O -1.644 -2.583 1.128", "O -0.490 0.064 -1.452", "P -1.872 0.780 -1.285", "O -1.654 2.255 -0.764", "O -2.431 -0.120 -0.139", "O -2.713 0.854 -2.517", "O -2.390 -1.459 -3.882", "O -1.560 -2.549 -1.605", "O 2.684 -0.557 1.499", "H 1.091 2.210 3.923", "H 3.245 2.986 0.430", "H 2.160 -1.217 0.992", "H 0.192 -0.784 2.320", "H 2.438 0.561 -0.718", "H 3.353 3.124 1.976", "H -1.833 -2.166 -2.491", "H -1.685 -1.349 -4.539", "H -1.049 0.242 2.066", "H 0.902 0.766 -1.031", "H -2.577 -2.832 1.220", "H -2.540 -0.554 -3.502", "H 1.406 -1.773 -0.967", "H -2.230 -3.210 -1.373", "H -1.014 2.384 0.008", "H 2.800 -0.944 2.380"], "saddle 2": ["O -0.456 0.720 2.481", "Ti -0.362 -1.120 1.941", "O 0.574 -1.849 3.286", "O -0.643 -2.640 0.803", "N 1.263 -0.643 0.740", "Ti 1.180 -0.147 -1.314", "O -2.037 -0.458 0.795", "O 0.185 -1.640 -1.543", "O 2.908 -0.497 -1.680", "O -1.201 1.141 -0.984", "P -0.288 2.320 -0.657", "O -0.439 3.554 -1.497", "O 1.164 1.702 -0.815", "O -0.451 2.735 0.864", "O -2.102 -1.640 3.231", "O 0.529 2.920 -3.942", "O 0.679 0.377 -3.310", "H 0.135 0.946 3.217", "H 0.372 -2.268 4.137", "H -0.122 -0.038 -3.668", "H 1.809 0.089 1.202", "H -1.744 0.218 0.082", "H -0.221 -2.110 -0.762", "H 0.189 3.270 -3.075", "H -0.122 -3.426 1.031", "H 1.847 -1.486 0.750", "H -2.446 -1.192 0.309", "H 3.246 -1.361 -1.968", "H -2.063 -2.499 3.682", "H -2.976 -1.599 2.808", "H -0.464 1.945 1.510", "H 0.657 1.348 -3.591", "H 1.400 3.328 -4.062"]}, "notes_on_the_results": {"doubts": ["The highest point of the climb is held point 1, and no saddle, so the barrier is only a rough one."]}, "run_times": ["search by a learned potential (OrbMol-v2) plus a model of solvation (33 atoms): 1,074 s on 32 vCPUs (AMD EPYC).", "convergence of saddles, with the descents to their ends, by B3LYP-D4 in C-PCM water, in PySCF, 12 runs (33 atoms): 958 to 2,986 s each on 16 vCPUs (AMD EPYC, Intel Xeon).", "relaxation of the lowest candidates by B3LYP-D4 in C-PCM water, in PySCF, 9 runs (33 atoms): 452 to 1,330 s each on 16 vCPUs (AMD EPYC, Intel Xeon).", "search by a learned potential (OrbMol-v2) plus a model of solvation, 11 runs (10 to 33 atoms): 38 to 2,995 s each on 16 vCPUs (AMD EPYC, Intel Xeon).", "vibrations by B3LYP-D4 in C-PCM water, in PySCF, 16 runs (33 atoms): 934 to 1,631 s each on 32 vCPUs (AMD EPYC, Intel Xeon).", "def2-TZVPD single points in PySCF, in four functionals in SMD water, and in ωB97M-V also in C-PCM and a vacuum, 16 runs (33 atoms): 791 to 1,397 s each on 16 vCPUs (AMD EPYC, Intel Xeon).", "relaxed scan of a bond by B3LYP-D4 in C-PCM water, in PySCF (33 atoms): 2,071 s on 16 vCPUs (AMD EPYC).", "relaxation of the lowest candidates by B3LYP-D4 in C-PCM water, in PySCF, 3 runs (14 to 16 atoms): 258 to 288 s each on 8 vCPUs (AMD EPYC, Intel Xeon).", "vibrations by B3LYP-D4 in C-PCM water, in PySCF, 5 runs (14 to 17 atoms): 212 to 346 s each on 16 vCPUs (AMD EPYC, Intel Xeon).", "def2-TZVPD single points in PySCF, in four functionals in SMD water, and in ωB97M-V also in C-PCM and a vacuum, 7 runs (8 to 17 atoms): 171 to 604 s each on 4 vCPUs (AMD EPYC, Intel Xeon).", "relaxation of the lowest candidates by B3LYP-D4 in C-PCM water, in PySCF, 4 runs (8 to 17 atoms): 43 to 276 s each on 4 vCPUs (AMD EPYC, Intel Xeon).", "search by a learned potential (OrbMol-v2) plus a model of solvation, 2 runs (8 to 10 atoms): 161 to 238 s each on 4 vCPUs (AMD EPYC).", "vibrations by B3LYP-D4 in C-PCM water, in PySCF, 2 runs (8 to 10 atoms): 79 to 167 s each on 4 vCPUs (AMD EPYC, Intel Xeon)."]}